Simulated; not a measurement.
{"formula": "TaV2O6", "space_group": "P1", "property": "refractive index and optical absorption", "method": {"name": "r²SCAN+U by independent particles, moved to HSE06's gap, without excitons, local fields, phonons or spin–orbit coupling", "program": "dft", "known_error": "We have no test on magnets, and in our tests on 54 other crystals with direct gaps over 1.2 eV, it missed the refractive index measured below the gap by 3% on average."}, "notes": ["HSE06 can hold up moments and open a false gap in a compound that is really a metal, as many with one d electron or a mixed valence are.", "The onsets share the error of HSE06's gap. In our tests on seven magnetic oxides of Ti or V, HSE06's gap was 0.9 to 2.2 eV wider than the measured one.", "The remaining notes are on the crystal's structure and ground state.", "In our tests on oxides, the gap in r²SCAN with a U missed measured ones by 0.5 eV on average, and was about as often too wide as too narrow.", "r²SCAN+U can choose the wrong magnetic order, or give one to a crystal that really has none."], "caution": "Some of these results are doubtful; see the notes after them.", "structure": {"cell": {"a": 3.708, "b": 5.089, "c": 6.14, "alpha": 68.16, "beta": 79.1, "gamma": 73.69}, "sites": [["Ta", "1a", 0, 0, 0], ["V", "1a", 0.3345, 0.2139, 0.3706], ["V", "1a", 0.9623, 0.6925, 0.5636], ["O", "1a", 0.1171, 0.277, 0.6828], ["O", "1a", 0.1724, 0.6302, 0.2612], ["O", "1a", 0.4692, 0.1346, 0.052], ["O", "1a", 0.4871, 0.7583, 0.5433], ["O", "1a", 0.8872, 0.1132, 0.3366], ["O", "1a", 0.9274, 0.7621, 0.8555]], "relaxed_in": "r²SCAN+U (U = 1 eV on V)", "starting_structure": "a calculated one from the Alexandria database"}, "values": {"refractive_index_at_long_wavelengths": 2.27, "electronic_permittivity": 5.16, "refractive_index_at_589_nm": 2.42, "refractive_index_at_589_nm_by_polarisation": {"at 58° from c": 2.26, "at 32° from c": 2.41, "at 44° from a": 2.58}, "birefringence_at_long_wavelengths": 0.2, "birefringence_at_589_nm": 0.319, "abbe_number": null, "onset_of_direct_absorption_at_1_per_μm_eV": 2.53, "onset_above_band_gap_eV": 0.04, "onset_of_direct_absorption_at_10_per_μm_eV": 2.75, "direct_absorption_at_589_nm_per_μm": 0, "efficiency_of_an_ideal_solar_cell_0.5_μm_thick_by_direct_absorption_percent": 11.6}, "ground_state": {"method": "r²SCAN+U", "program": "dft", "energy_above_hull_meV_per_atom": 87, "magnetic_order": "antiferromagnetic"}, "notes_on_the_results": {"notes": ["Every transition is moved up by 1.35 eV, which makes the least direct gap 2.53 eV, as in HSE06. The band gap in HSE06 is 2.49 eV, and without phonons nothing is absorbed between the two.", "The transition across r²SCAN+U's least direct gap is weak: its Kane energy 2|p|²/m is 0.06 eV, as a mean over polarisations. No transition at that point up to 3.0 eV higher has a mean Kane energy of 1 eV.", "Some polarisation reaches 1 per μm at 2.53 eV, and at 2.62 eV all of them do, a spread of 0.09 eV. The first polarisation lies at 52° from a and the last at 37° from c, 87° apart.", "Up to 10 eV, the mean ε₂, smoothed, has peaks of 2.4 at 2.9 eV, 0.70 at 3.7 eV, 4.3 at 5.1 eV and 5.9 at 7.8 eV.", "The mean index rises by 0.3801 from 656 to 486 nm, for an Abbe number of 3.7, which doesn't count, since the crystal absorbs at or near those wavelengths.", "Sunlight (AM1.5G) offers 6.3 mA/cm² above the band gap of 2.49 eV, of which a film 500 nm thick on a mirror, with no reflection at its front, absorbs 5.8. With only the radiative loss of a perfect absorber with that gap, a film's efficiency would be 11.6%. That is as uncertain as the absorption near the edge.", "The shift exceeds the gap that it corrects, so the strength of the absorption near the edge is uncertain. Where that absorption is strong, the index is uncertain too, even at long wavelengths. In a magnet one shift for all transitions is crude, and those within an ion's own shell, which colour many such crystals, are missing.", "The remaining notes are on the crystal's structure and ground state.", "Another structure of this formula, one from Alexandria in space group Pmn2_1, lies 75 meV per atom below the crystal."]}, "run_times": {"this_property": ["HSE06 single point with band energies (18 atoms, 36 k-points, bands at 8 k-points, spin-polarised): 71 s on 16 vCPUs (AMD EPYC).", "r²SCAN+U single point with independent-particle optics, 2 runs (18 atoms, 240 k-points, spin-polarised): 89 s (1 k-point for the optics, 53 empty bands) and 30 min (78 empty bands) on 16 vCPUs (AMD EPYC).", "Together these used 8.7 vCPU-hours."]}}